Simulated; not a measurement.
{"formula": "Sc4Cu3In", "space_group": "R-3m", "property": "orbital make-up of the electronic states", "method": {"name": "r²SCAN, with Löwdin's projections of the states", "program": "our DFT code", "known_error": "In our tests on 61 crystals, our DFT code and VASP agreed within 0.05 eV on a centre and 1 point on a share nine times in ten, but another choice of orbitals often changes a share by 10 to 60% of itself, and typically moves a centre by 0.1 eV, or by 0.3 for an early metal's d and 0.7 for a metal's p."}, "notes": ["Our DFT code projects the states on free atoms' orbitals, made orthogonal by Löwdin's method, and our own script averages over energy, so counts and shares are approximate.", "A shell's centre is the mean energy of the middle 80% of its filled states, over all its element's atoms, and its marks are the means around their 10% and 90% points. Its count includes its share of the bonds, so a formally empty shell has one too.", "Energies are from the Fermi level, and states are counted down to −12 eV, or −17 for Sc 3d, In 5s and In 5p. A shell may have gaps between its marks, so its centre is a mean and needn't be a level. Weight in a distant band can pull a mark far out, and the centre too.", "Densities of states are of both spins, and are converged to about 5%, except beside narrow peaks and in dips. Those at the Fermi level are averaged over about 0.1 eV, so beside a steep edge they take in its tail.", "The rest of the states lies in shells that aren't named, such as most elements' outer s, or in no orbital, as between the atoms. Most metals' empty p shells aren't projected on, so their neighbours' counts and shares take in part of that weight.", "The d shell of Sc is wide enough to take in part of the neighbours' states, so its weight in the filled states and at the Fermi level can be too high.", "These states are calculated without spin–orbit coupling, which would split In 5p."], "values": {"filled_shells": {"Sc 3d": {"electrons_per_atom": 1.9, "centre_eV": -1.82, "lower_mark_eV": -4.1, "upper_mark_eV": -0.2}, "Cu 3d": {"electrons_per_atom": 9.7, "centre_eV": -3.26, "lower_mark_eV": -3.7, "upper_mark_eV": -2.7}, "In 5s": {"electrons_per_atom": 1.3, "centre_eV": -6.12, "lower_mark_eV": -7.5, "upper_mark_eV": -2.8}, "In 5p": {"electrons_per_atom": 3.0, "centre_eV": -2.3, "lower_mark_eV": -4.7, "upper_mark_eV": -0.7}}, "states_at_the_fermi_level_per_eV_per_atom": 0.72, "mean_states_per_eV_per_atom_in_ranges_from_the_fermi_level": {"−1.5 to 0 eV": 0.63, "−0.3 to 0 eV": 0.71, "0 to 0.3 eV": 0.72, "0 to 1.5 eV": 0.9}, "shares_at_the_fermi_level_percent": {"Sc 3d": 64, "In 5p": 7, "Cu 3d": 7, "the rest": 22}, "states_at_the_fermi_level_per_eV_per_atom_of_its_element": {"Sc 3d": 0.92, "Cu 3d": 0.13, "In 5s": 0.019, "In 5p": 0.41}}, "structure": {"cell": {"a": 4.703, "c": 22.98}, "sites": [["Sc", "6c", 0, 0, 0.1168], ["Sc", "6c", 0, 0, 0.3684], ["Cu", "3a", 0, 0, 0], ["Cu", "6c", 0, 0, 0.2459], ["In", "3b", 0, 0, 0.5]], "relaxed_in": "r²SCAN", "starting_structure": "a calculated one from the Alexandria database"}, "ground_state": {"method": "r²SCAN", "program": "our DFT code", "energy_above_hull_meV_per_atom": 38, "magnetic_order": "none"}, "notes_on_the_results": {"notes": ["Within 1.5 eV of the Fermi level the density of states, per eV and atom and averaged over about 0.1 eV, is highest (1.64) at +0.55 eV. It stays above half of that from +0.33 to +0.68 eV. Within 1.5 eV of the Fermi level it is lowest (0.22) at +0.85 eV."]}, "run_times": {"this_property": ["Our DFT code, r²SCAN single point with density of states (8 atoms, 9×9×9 k-mesh, 16×16×16 k-mesh for the density of states): 27 s on 16 vCPUs (Intel Xeon)."]}}